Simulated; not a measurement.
{"formula": "Sc2O3", "space_group": "Ia-3", "property": "a dopant's or impurity's charge states, levels and formation energy", "of": {"defect": "As on O's site"}, "series": ["Guests on O's site in Sc2O3 (Ia-3)", "As on O's site in different crystals"], "results": {"r²SCAN": {"method": {"name": "r²SCAN supercell at one k-point, searched from several starting structures in PBEsol, corrected for its size, and set against HSE06's band edges, with the energies of the states that are stable or nearly so from a larger supercell of 160 atoms", "program": "VASP 6.6.1 for the supercells and the alignment of the band edges, and our DFT code for the host's permittivities, gap in HSE06 and competing phases, with our own scripts for the search, the relaxations and the size correction", "known_error": "As it's run here, 23 levels of single acceptors were 0.20 eV from measured ones on average, or 48% of their mean depth, and mostly too deep. It gave no value for 1 more, which may be the harder ones. The tests of the method as it's run here weren't blind: the calculation, and our rules for which values count, were refined after results on those cases had been seen, though nothing was fitted to them. With earlier builds and no larger supercell, a blind test missed our pass mark on 15 acceptors, whose depths were 0.20 eV from measured ones on average (75% of the mean depth), and mostly too large. Formation energies were checked only for 8 interstitial 3d metals in Si, and were 0.43 eV (16%) from measured ones on average, and mostly too low.", "formation_energies": "They are VASP's, all lowered by 0.21 eV, which is our DFT code's difference from it on single points at a charge of +1, each with its own elements. That is because VASP's PAW files here are lighter. At a charge of +7 the shifted energy still lies about 0.20 eV above our DFT code's."}, "values": {"host_band_gap_in_HSE06_eV": 5.69, "stable_charges": [7, 5, 4, 3, 1, -1], "further_charges_may_be_stable": true, "transition_levels": [{"charges": "+7/+5", "above_valence_band_eV": 0.38, "below_conduction_band_eV": 5.32}, {"charges": "+5/+4", "above_valence_band_eV": 1.58, "below_conduction_band_eV": 4.11}, {"charges": "+4/+3", "above_valence_band_eV": 1.94, "below_conduction_band_eV": 3.75}, {"charges": "+3/+1", "above_valence_band_eV": 2.59, "below_conduction_band_eV": 3.1}, {"charges": "+1/-1", "above_valence_band_eV": 3.49, "below_conduction_band_eV": 2.2}], "formation_energy_with_fermi_level_at_valence_band_top_eV": {"+7": -8.34, "+5": -7.58, "+4": -6.01, "+3": -4.07, "+1": 1.11, "0": 4.61, "-1": 8.09}, "formation_energy_with_fermi_level_in_mid_gap_eV": 3.96, "growth_for_these_energies": {"favours_the_defect": "most", "chemical_potentials_from_elements_at_0_K_eV": {"As": 0.0, "O": -4.31}, "in_equilibrium_with": ["elemental As", "solid ScAs from the Materials Project"]}, "unpaired_electrons": {"+7": 0, "+5": 0, "+4": 1, "+3": 0, "+1": 0, "-1": 0}}, "bader_charges": {"method": "Bader's partition of r²SCAN's density in our DFT code, on VASP's structures and spins, in units of e. They are usually much smaller than formal charges.", "by_the_cell's_charge": {"+7": {"guest": 2.76, "atom_that_it_replaces": -1.4, "nearest_neighbours": [{"element": "O", "count": 6, "mean_charge": -1.31, "in_the_perfect_crystal": -1.4}]}, "+5": {"guest": 1.66, "atom_that_it_replaces": -1.4, "nearest_neighbours": [{"element": "O", "count": 3, "mean_charge": -1.31, "in_the_perfect_crystal": -1.4}]}, "+4": {"guest": 1.09, "atom_that_it_replaces": -1.4, "nearest_neighbours": [{"element": "O", "count": 2, "mean_charge": -1.29, "in_the_perfect_crystal": -1.4}]}, "+3": {"guest": 0.58, "atom_that_it_replaces": -1.4, "nearest_neighbours": [{"element": "O", "count": 2, "mean_charge": -1.3, "in_the_perfect_crystal": -1.4}]}, "+1": {"guest": -0.54, "atom_that_it_replaces": -1.4, "nearest_neighbours": [{"element": "O", "count": 1, "mean_charge": -1.31, "in_the_perfect_crystal": -1.4}]}, "−1": {"guest": -1.43, "atom_that_it_replaces": -1.4, "nearest_neighbours": [{"element": "Sc", "count": 4, "mean_charge": 1.96, "in_the_perfect_crystal": 2.1}, {"element": "O", "count": 2, "mean_charge": -1.39, "in_the_perfect_crystal": -1.4}]}}}, "second_code": {"method": "Our DFT code repeated the stable states in r²SCAN as single points on VASP's structures and spins, with its own PAW files and its own energies of the elements. It then searched each for a lower electronic state, with the spin free and the atoms held. The structures, the band edges, any change in a larger supercell and any hydrogen-like estimate are taken from the first calculation, so those aren't checked.", "levels_above_valence_band": {"(+7/+5)": {"VASP_eV": 0.38, "dft_eV": 0.41, "difference_as_percent_of_the_gap": 0.5}, "(+5/+4)": {"VASP_eV": 1.58, "dft_eV": 1.65, "difference_as_percent_of_the_gap": 1.2}, "(+4/+3)": {"VASP_eV": 1.94, "dft_eV": 1.98, "difference_as_percent_of_the_gap": 0.6}, "(+3/+1)": {"VASP_eV": 2.59, "dft_eV": 2.61, "difference_as_percent_of_the_gap": 0.3}, "(+1/−1)": {"VASP_eV": 3.49, "dft_eV": 3.49, "difference_as_percent_of_the_gap": 0.0}}, "formation_energy_from_the_elements_in_mid_gap": {"VASP_eV": 8.48, "dft_eV": 8.27, "difference_as_percent": -2.5}, "search_by_charge": {"+7": "It found no state more than 0.05 eV lower.", "+5": "It found no state more than 0.05 eV lower.", "+4": "It found no state more than 0.05 eV lower.", "+3": "It found no state more than 0.05 eV lower.", "+1": "It found no state more than 0.05 eV lower.", "−1": "It found no state more than 0.05 eV lower."}}, "g0w0": {"method": "Our DFT code ran G₀W₀ from r²SCAN, without spin–orbit coupling, on the host's own cell, with a k-mesh of 2×2×2, and on the defect's closed shells, with the supercell's 80 sites and one k-point. A closed shell's quasiparticle gives the level with the atoms held, and our own code corrects that for the cell's size, taking its charge as a point. VASP's energy of the relaxation that follows is added where an electron leaves, and subtracted where one arrives. A level that takes several electrons at once is the mean of its steps. These levels weren't converged in the cell's size or checked against measurements, and a d or f level can depend strongly on the functional from which G₀W₀ starts.", "host's_gap_eV": 6.34, "levels": {"(+5/+4)": {"r²SCAN's_level_as_percent_of_HSE06's_gap": 28, "G₀W₀'s_level_above_its_valence_band_eV": 1.96, "as_percent_of_its_gap": 31, "steps": [{"from_charge": 5, "to_charge": 4, "change_in_a_larger_supercell_eV": -0.03}]}, "(+4/+3)": {"r²SCAN's_level_as_percent_of_HSE06's_gap": 34, "G₀W₀'s_level_above_its_valence_band_eV": 2.09, "as_percent_of_its_gap": 33, "steps": [{"from_charge": 3, "to_charge": 4}]}, "(+3/+1)": {"r²SCAN's_level_as_percent_of_HSE06's_gap": 45, "G₀W₀'s_level_above_its_valence_band_eV": 2.9, "as_percent_of_its_gap": 46, "steps": [{"from_charge": 3, "to_charge": 2, "change_in_a_larger_supercell_eV": -0.1}, {"from_charge": 1, "to_charge": 2, "change_in_a_larger_supercell_eV": -0.07}]}, "(+1/−1)": {"r²SCAN's_level_as_percent_of_HSE06's_gap": 61, "G₀W₀'s_level_above_its_valence_band_eV": 3.84, "as_percent_of_its_gap": 61, "steps": [{"from_charge": 1, "to_charge": 0, "change_in_a_larger_supercell_eV": -0.01}, {"from_charge": -1, "to_charge": 0, "change_in_a_larger_supercell_eV": 0.01}]}}}}, "HSE06": {"method": {"name": "HSE06 supercell at one k-point, with the atoms relaxed from where r²SCAN left them after a search in PBEsol, and corrected for its size, with r²SCAN's changes of energy in a larger supercell of 160 atoms", "program": "Our DFT code, after the semilocal runs in VASP 6.6.1, with our own scripts for the search, the relaxations and the size correction", "known_error": "As it's run here, 22 levels of single acceptors were 0.12 eV from measured ones on average, or 29% of their mean depth. It gave no value for 2 more, which may be the harder ones. The tests of the method as it's run here weren't blind: the calculation, and our rules for which values count, were refined after results on those cases had been seen, though nothing was fitted to them."}, "values": {"host_band_gap_eV": 5.71, "stable_charges": [7, 5, 4, 3, 1, -1], "further_charges_may_be_stable": true, "transition_levels": [{"charges": "+7/+5", "above_valence_band_eV": 0.48, "below_conduction_band_eV": 5.23}, {"charges": "+5/+4", "above_valence_band_eV": 1.86, "below_conduction_band_eV": 3.85}, {"charges": "+4/+3", "above_valence_band_eV": 2.02, "below_conduction_band_eV": 3.69}, {"charges": "+3/+1", "above_valence_band_eV": 2.71, "below_conduction_band_eV": 3.0}, {"charges": "+1/-1", "above_valence_band_eV": 3.63, "below_conduction_band_eV": 2.08}]}}, "DD-RSH-CAM": {"method": {"name": "DD-RSH-CAM supercell at one k-point, with the atoms relaxed from where r²SCAN left them after a search in PBEsol, and corrected for its size, with r²SCAN's changes of energy in a larger supercell of 160 atoms", "program": "Our DFT code, after the semilocal runs in VASP 6.6.1, with our own scripts for the search, the relaxations and the size correction", "known_error": "As it's run here, 20 levels of single acceptors were 0.53 eV from measured ones on average, or 122% of their mean depth, and mostly too deep. We count that as a miss. It gave no value for 4 more, which may be the harder ones. The tests of the method as it's run here weren't blind: the calculation, and our rules for which values count, were refined after results on those cases had been seen, though nothing was fitted to them."}, "values": {"host_band_gap_eV": 7.28, "stable_charges": [7, 5, 4, 3, 1, -1], "further_charges_may_be_stable": true, "transition_levels": [{"charges": "+7/+5", "above_valence_band_eV": 1.36, "below_conduction_band_eV": 5.92}, {"charges": "+5/+4", "above_valence_band_eV": 2.76, "below_conduction_band_eV": 4.52}, {"charges": "+4/+3", "above_valence_band_eV": 2.85, "below_conduction_band_eV": 4.43}, {"charges": "+3/+1", "above_valence_band_eV": 3.55, "below_conduction_band_eV": 3.73}, {"charges": "+1/-1", "above_valence_band_eV": 4.52, "below_conduction_band_eV": 2.76}]}}}, "formation_energy_from_the_elements_in_mid_gap": {"about": "The guest comes from its element at 0 K, and any atom that it replaces returns to its own, so no compound limits their chemical potentials. The Fermi level is in the middle of HSE06's gap, and each method has its own lowest charge there. The elements have r²SCAN's structures and magnetic orders in each method, but for weak moments and moves worth under 0.05 eV, and any change that r²SCAN found in a larger supercell is added in each. Unless it's noted otherwise, the r²SCAN and rev-vdW-DF2 values are VASP's, shifted by our DFT code's difference from it on single points in r²SCAN. The HSE06 value comes from the same code and supercells as its levels, with no dispersion forces. The rev-vdW-DF2 value comes from single points in VASP on r²SCAN's structures and spins, at each charge within 0.5 eV of the lowest in r²SCAN. HSE06's and rev-vdW-DF2's formation energies haven't been checked against measurements. The shift of VASP's values is 0.21 eV downwards.", "r²SCAN": {"program": "VASP, shifted towards our DFT code", "charge": 1, "energy_eV": 8.27}, "HSE06": {"program": "our DFT code", "charge": 1, "energy_eV": 8.07, "by_charge_with_fermi_level_at_valence_band_top_eV": {"+7": -5.05, "+5": -4.09, "+4": -2.23, "+3": -0.22, "+1": 5.21, "−1": 12.48}}, "rev-vdW-DF2": {"program": "VASP, shifted towards our DFT code", "charge": 1, "energy_eV": 8.09}, "agreement": {"on_the_sign": "they agree", "spread_eV": 0.2, "spread_as_percent_of_the_mean_size": 2}}, "explaining_quantities": {"about": "These are for the first supercell, and the charges that came out stable, except those whose energy is only an estimate. Each functional relaxes from the last one's structure, and stops once it's predicted to gain under 8 meV more (16 in r²SCAN, after its first step), so distances may be a few hundredths of an Å off its own minimum, or still the last one's. One k-point can split bonds that should be equal, by as much as 6% for a soft centre in a narrow gap, and so a splitting of that size doesn't show a real distortion. A guest's move off its site may be false too. Orbitals are Kohn–Sham ones at the supercell's one k-point, which misses the band edges, and count from that functional's own valence-band top with no correction for the cell's charge, so they aren't transition levels. The nearest atoms needn't all be bonded.", "host_band_edges_on_r²SCAN's_structure_with_the_mean_potentials_aligned": {"r²SCAN": {"valence_band_top_eV": 0.0, "conduction_band_bottom_eV": 4.45}, "HSE06": {"valence_band_top_eV": -0.68, "conduction_band_bottom_eV": 5.02}}, "host_static_permittivity_in_r²SCAN_principal_values": [15.6, 15.6, 15.6], "r²SCAN": {"moments_and_shares": "within VASP's atomic spheres", "nearest_atoms_of_the_replaced_atom_Å": {"Sc": [2.08, 2.12, 2.12, 2.16]}, "by_charge": {"+7": {"nearest_atoms_Å": {"O": [1.82, 1.82, 1.89, 1.93, 2.09]}, "guest_off_its_site_Å": 1.88, "largest_move_of_a_host_atom_Å": 2.62, "the_cell's_moment_μB": 0, "highest_filled_orbital": {"eV": -0.07, "percent_on_the_guest": 0}, "lowest_empty_orbital": {"eV": 3.46, "percent_on_the_guest": 22}}, "+5": {"nearest_atoms_Å": {"O": [1.87, 2.8]}, "guest_off_its_site_Å": 1.63, "largest_move_of_a_host_atom_Å": 1.72, "the_cell's_moment_μB": 0, "highest_filled_orbital": {"eV": -0.14, "percent_on_the_guest": 0}, "lowest_empty_orbital": {"eV": 3.58, "percent_on_the_guest": 23}}, "+4": {"nearest_atoms_Å": {"O": [2.79], "Sc": [2.7]}, "largest_move_of_a_host_atom_Å": 1.63, "the_cell's_moment_μB": 1, "moment_on_the_guest_μB": 0.32, "highest_filled_orbital": {"eV": 1.08, "percent_on_the_guest": 37}, "lowest_empty_orbital": {"eV": 2.33, "percent_on_the_guest": 40}}, "+3": {"nearest_atoms_Å": {"O": [1.85], "Sc": [2.59, 2.82]}, "guest_off_its_site_Å": 1.72, "largest_move_of_a_host_atom_Å": 1.46, "the_cell's_moment_μB": 0, "highest_filled_orbital": {"eV": 1.57, "percent_on_the_guest": 37}, "lowest_empty_orbital": {"eV": 3.61, "percent_on_the_guest": 17}}, "+1": {"nearest_atoms_Å": {"O": [1.9], "Sc": [2.39, 2.54, 2.56]}, "guest_off_its_site_Å": 0.85, "largest_move_of_a_host_atom_Å": 0.52, "the_cell's_moment_μB": 0, "highest_filled_orbital": {"eV": 1.44, "percent_on_the_guest": 41}, "lowest_empty_orbital": {"eV": 3.65, "percent_on_the_guest": 22}}, "-1": {"nearest_atoms_Å": {"Sc": [2.36, 2.4, 2.41, 2.6], "O": [2.62, 2.88]}, "guest_off_its_site_Å": 0.51, "largest_move_of_a_host_atom_Å": 0.41, "the_cell's_moment_μB": 0, "highest_filled_orbital": {"eV": 2.24, "percent_on_the_guest": 36}, "lowest_empty_orbital": {"eV": 4.63, "percent_on_the_guest": 0}}}}, "HSE06": {"moments_and_shares": "Hirshfeld's and Voronoi's, in our DFT code", "nearest_atoms_of_the_replaced_atom_Å": {"Sc": [2.08, 2.12, 2.12]}, "by_charge": {"+7": {"nearest_atoms_Å": {"O": [1.88, 1.92, 2.09]}, "guest_off_its_site_Å": 1.86, "largest_move_of_a_host_atom_Å": 2.6, "the_cell's_moment_μB": 0, "highest_filled_orbital": {"eV": -0.09, "percent_on_the_guest": 0}, "lowest_empty_orbital": {"eV": 4.71, "percent_on_the_guest": 14}}, "+5": {"nearest_atoms_Å": {"O": [1.77, 2.8]}, "guest_off_its_site_Å": 1.64, "largest_move_of_a_host_atom_Å": 1.71, "the_cell's_moment_μB": 0, "highest_filled_orbital": {"eV": -0.05, "percent_on_the_guest": 18}, "lowest_empty_orbital": {"eV": 4.84, "percent_on_the_guest": 24}}, "+4": {"nearest_atoms_Å": {"O": [1.77, 2.81], "Sc": [2.69]}, "largest_move_of_a_host_atom_Å": 1.62, "the_cell's_moment_μB": 1, "moment_on_the_guest_μB": 0.47, "highest_filled_orbital": {"eV": 1.44, "percent_on_the_guest": 42}, "lowest_empty_orbital": {"eV": 3.44, "percent_on_the_guest": 44}}, "+3": {"nearest_atoms_Å": {"Sc": [2.59, 2.84]}, "largest_move_of_a_host_atom_Å": 1.45, "the_cell's_moment_μB": 0, "highest_filled_orbital": {"eV": 1.99, "percent_on_the_guest": 44}, "lowest_empty_orbital": {"eV": 4.86, "percent_on_the_guest": 21}}, "+1": {"nearest_atoms_Å": {"O": [1.89], "Sc": [2.39, 2.56, 2.57]}, "guest_off_its_site_Å": 0.86, "largest_move_of_a_host_atom_Å": 0.53, "the_cell's_moment_μB": 0, "highest_filled_orbital": {"eV": 1.87, "percent_on_the_guest": 49}, "lowest_empty_orbital": {"eV": 4.94, "percent_on_the_guest": 28}}, "-1": {"nearest_atoms_Å": {"Sc": [2.37, 2.4, 2.42, 2.62], "O": [2.61, 2.89]}, "guest_off_its_site_Å": 0.53, "largest_move_of_a_host_atom_Å": 0.41, "the_cell's_moment_μB": 0, "highest_filled_orbital": {"eV": 2.71, "percent_on_the_guest": 44}, "lowest_empty_orbital": {"eV": 5.89, "percent_on_the_guest": 1}}}}, "DD-RSH-CAM": {"moments_and_shares": "Hirshfeld's and Voronoi's, in our DFT code", "nearest_atoms_of_the_replaced_atom_Å": {"Sc": [2.08, 2.12, 2.12]}, "by_charge": {"+7": {"nearest_atoms_Å": {"O": [1.79, 1.79, 1.86, 1.9, 2.09]}, "guest_off_its_site_Å": 1.85, "largest_move_of_a_host_atom_Å": 2.59, "the_cell's_moment_μB": 0, "highest_filled_orbital": {"eV": -0.1, "percent_on_the_guest": 0}, "lowest_empty_orbital": {"eV": 6.1, "percent_on_the_guest": 4}}, "+5": {"nearest_atoms_Å": {"O": [2.82]}, "guest_off_its_site_Å": 1.64, "largest_move_of_a_host_atom_Å": 1.71, "the_cell's_moment_μB": 0, "highest_filled_orbital": {"eV": 0.16, "percent_on_the_guest": 26}, "lowest_empty_orbital": {"eV": 6.16, "percent_on_the_guest": 23}}, "+4": {"nearest_atoms_Å": {"O": [2.83], "Sc": [2.7]}, "largest_move_of_a_host_atom_Å": 1.62, "the_cell's_moment_μB": 1, "moment_on_the_guest_μB": 0.49, "highest_filled_orbital": {"eV": 1.71, "percent_on_the_guest": 45}, "lowest_empty_orbital": {"eV": 4.71, "percent_on_the_guest": 45}}, "+3": {"nearest_atoms_Å": {"O": [1.82], "Sc": [2.59, 2.86]}, "largest_move_of_a_host_atom_Å": 1.44, "the_cell's_moment_μB": 0, "highest_filled_orbital": {"eV": 2.4, "percent_on_the_guest": 46}, "lowest_empty_orbital": {"eV": 6.19, "percent_on_the_guest": 20}}, "+1": {"nearest_atoms_Å": {"O": [1.86], "Sc": [2.39, 2.58, 2.58]}, "guest_off_its_site_Å": 0.9, "largest_move_of_a_host_atom_Å": 0.55, "the_cell's_moment_μB": 0, "highest_filled_orbital": {"eV": 2.29, "percent_on_the_guest": 51}, "lowest_empty_orbital": {"eV": 6.31, "percent_on_the_guest": 29}}, "-1": {"nearest_atoms_Å": {"Sc": [2.37, 2.42, 2.43, 2.64], "O": [2.62, 2.9]}, "guest_off_its_site_Å": 0.54, "largest_move_of_a_host_atom_Å": 0.42, "the_cell's_moment_μB": 0, "highest_filled_orbital": {"eV": 3.2, "percent_on_the_guest": 47}, "lowest_empty_orbital": {"eV": 7.43, "percent_on_the_guest": 2}}}}}, "structure": {"host": {"relaxed_in": "r²SCAN", "relaxed_by": "our DFT code", "cell": {"a": 9.834}, "sites": [["Sc", "8a", 0, 0, 0], ["Sc", "24d", 0.2859, 0, 0.25], ["O", "48e", 0.0955, 0.1415, 0.6312]], "starting_structure": "a measured one from the Crystallography Open Database"}, "defect_in_r²SCAN": {"supercell_vectors_Å": [[0.0, 0.0, -9.834], [0.0, 9.834, 0.0], [9.834, 0.0, 0.0]], "the_16_nearest_atoms_from_the_guest_by_charge_Å": {"+7": [["O", -1.24, -0.43, 1.23], ["O", -0.89, -1.02, -1.22], ["O", 1.15, -1.01, 0.99], ["O", -0.76, 1.45, -0.94], ["O", 1.04, 1.45, 0.72], ["O", 1.49, -0.29, -1.43], ["Sc", 1.37, 1.79, -1.34], ["Sc", -0.17, -2.15, 2.16], ["Sc", -2.41, -1.98, -0.11], ["Sc", -2.34, 0.53, -2.23], ["Sc", 0.47, -1.97, -2.62], ["Sc", 2.63, -2.01, -0.17], ["Sc", 2.62, 0.51, 1.98], ["O", -0.96, -3.28, 0.76], ["Sc", -2.48, 0.65, 2.57], ["O", 1.2, -3.25, -1.12]], "+5": [["O", -1.01, -1.36, 0.45], ["O", -0.72, 0.54, -1.54], ["O", 1.4, -1.23, -0.08], ["O", -0.93, 0.4, 2.61], ["Sc", 0.3, 2.04, 1.94], ["Sc", 1.32, -1.41, -2.13], ["Sc", -2.57, -0.5, 1.57], ["O", -0.45, 3.02, 0.32], ["O", 1.85, 0.53, -2.4], ["Sc", 2.62, -0.52, 1.63], ["O", -0.59, -2.03, -2.36], ["Sc", -2.07, 2.28, -0.94], ["Sc", 0.36, -2.99, 1.21], ["O", -3.19, 0.76, -0.04], ["O", 1.77, 0.8, 2.89], ["Sc", -2.12, -2.64, -1.01]], "+4": [["O", -0.82, -1.44, 0.63], ["O", -0.88, 0.57, -1.44], ["Sc", 1.47, -1.56, -1.64], ["O", 1.95, -1.97, 0.3], ["O", 1.9, 0.38, -2.09], ["Sc", 0.39, 1.9, 2.19], ["O", -0.46, -2.08, -2.06], ["O", -0.37, 2.9, 0.58], ["O", -0.82, 0.28, 2.88], ["Sc", -2.41, -0.6, 1.81], ["Sc", -2.03, 2.23, -0.68], ["O", -3.11, 0.66, 0.23], ["Sc", 2.7, -0.74, 1.84], ["Sc", 0.54, 1.87, -2.83], ["Sc", -2.0, -2.75, -0.75], ["Sc", 0.55, -3.14, 1.45]], "+3": [["O", -0.77, -1.55, 0.63], ["O", -0.87, 0.54, -1.54], ["Sc", 1.43, -1.49, -1.57], ["Sc", 0.37, 1.82, 2.12], ["O", 2.04, -2.08, 0.29], ["Sc", -2.34, -0.63, 1.73], ["O", 1.96, 0.37, -2.21], ["Sc", -1.96, 2.15, -0.69], ["O", -0.35, 2.93, 0.55], ["O", -0.8, 0.22, 2.91], ["O", -0.43, -2.14, -2.1], ["O", -3.13, 0.61, 0.18], ["Sc", 2.72, -0.8, 1.79], ["Sc", 0.56, 1.82, -2.87], ["Sc", -1.96, -2.79, -0.77], ["Sc", 0.57, -3.18, 1.4]], "+1": [["O", -1.31, 1.34, 0.33], ["Sc", -0.5, 0.46, 2.29], ["Sc", 2.2, 0.24, -1.26], ["Sc", -0.52, -2.2, -1.21], ["O", 0.87, -1.13, -2.49], ["O", 1.04, 1.67, -2.13], ["O", -1.96, -0.84, -2.11], ["Sc", 1.66, -2.05, 1.47], ["Sc", -0.39, 2.89, -1.07], ["Sc", -2.95, 0.68, -1.08], ["Sc", -0.45, 0.38, -3.16], ["O", 3.04, -1.05, 0.28], ["O", 0.95, -0.78, 3.01], ["O", -1.8, -1.14, 2.57], ["O", 0.92, -3.24, -0.1], ["O", 0.84, 2.02, 2.59]], "-1": [["Sc", -0.8, 0.79, 2.08], ["Sc", 1.97, 0.41, -1.3], ["Sc", -0.68, -1.93, -1.27], ["Sc", 1.4, -1.75, 1.31], ["O", -1.8, 1.87, 0.36], ["O", 0.64, -0.89, -2.66], ["O", 0.83, 1.89, -2.18], ["O", 0.67, -0.48, 2.96], ["O", 2.98, -0.87, 0.25], ["O", -2.18, -0.58, -2.15], ["O", 0.71, -3.11, -0.18], ["Sc", -0.62, 2.99, -1.0], ["Sc", -0.68, 0.63, -3.18], ["O", -2.04, -0.86, 2.52], ["Sc", -3.09, 0.97, -1.03], ["O", -1.98, -2.77, 0.25]]}}}, "notes": {"on all the methods": ["Charges from +7 to −1 were calculated, in a supercell of 80 atoms whose images lie 9.8 Å apart. There, at one mean-value k-point, away from Γ, VASP relaxed 159 defect structures with PBEsol, and then, with r²SCAN, the best at each charge that the defect held. A relaxation stops, often at its first step in the second functional, once it is predicted to gain under 4 meV more in the first or 8 meV in the second (16 after its first step), and that gain is counted. One that runs out of steps may have up to 50 meV left. The size correction (after Kumagai and Oba) uses a static permittivity of 15.6. Of the structures in PBEsol, 60 began from random distortions, at charges of +7, +5, +4, +3, +1, 0 and −1, and six of these came to no usable end. Where PBEsol left other forms near the best there, the lowest few were relaxed in r²SCAN too. Last, 15 in PBEsol began from the best structure of a nearby charge, which led to a lower state at a charge of +2. That stage, with its finds carried to nearby charges, lowered the first supercell's own state by 0.47 eV at +7, 0.32 eV at +6 and 0.09 eV at +2. Since the first supercell's size can decide between close structures, three more of them, at charges of +7 and +3, were relaxed in r²SCAN in a larger one too. No clearly lower state came of that.", "Only the nearest neighbours are listed, so longer bonds may be left out.", "Every value leaves out spin–orbit coupling, which in r²SCAN hardly changes the host's gap.", "The host was relaxed with its symmetry kept. On a coarser k-mesh that both codes took, VASP's gap with the supercell's PAW files differs from our DFT code's in HSE06 by −0.010 eV (−0.2%), and in DD-RSH-CAM by +0.015 eV (+0.2%).", "DD-RSH-CAM's share of exact exchange comes from the electronic permittivity in r²SCAN, and wasn't made self-consistent. Fitted to the screening in the random-phase approximation on r²SCAN's bands, its inverse range is 1.45 Å⁻¹.", "The search can still miss a lower structure. In 91 settled defects of a random sample, twelve further random starting structures at each charge that they held lowered the least energy at some Fermi level by over 0.1 eV in 11, in r²SCAN's first supercell. The median of those falls was 0.4 eV (17% of the gap), and the largest 1.9 eV. Counting unstable charges too, 27 of 424 states fell by over 0.1 eV. This record's values include no such further random structures.", "At a charge of +7, +6 and +2, the search's last stage replaced its earlier state, for a gain of under 0.5 eV. That earlier state could still be the lower in a larger supercell or a hybrid.", "To scale any error here, 0.1 eV is 1.8% of this crystal's gap in HSE06. The tests and other runs of ours that the methods' notes cite mostly used earlier builds of the programs."], "on r²SCAN": ["Aligned by the mean electrostatic potential, HSE06's valence-band top lies 0.68 eV below r²SCAN's, and its conduction-band bottom 0.57 eV above r²SCAN's, whose gap is 4.45 eV with the supercell's settings. Unless it is said below, a deep level stays put while those edges move, so its depth changes by that edge's shift.", "With r²SCAN, VASP also relaxed the states that are stable or nearly so in a larger supercell, of 160 atoms whose images lie 13.9 Å apart, and corrected them likewise. That changed their energies by +0.75 eV at +7, +0.44 eV at +6, +0.13 eV at +5, +0.10 eV at +4, +0.10 eV at +3, +0.01 eV at +2, −0.06 eV at +1, −0.07 eV at 0 and −0.06 eV at −1. The results include those changes, while the structures and the relaxation that follows a capture are the first cell's. Any other charge takes the change of the nearest one that was repeated. Counting from the valence-band top, the first cell alone gave (+7/+5) at 0.69 eV; (+5/+4) at 1.60 eV; (+4/+3) at 1.94 eV; (+3/+1) at 2.67 eV; (+1/−1) at 3.49 eV. A still larger cell might move (+7/+5) by up to as much again, either way.", "The level (+7/+5) takes more than one electron at once (negative U), and there the charge +6 lies 1.04 eV higher. The level (+3/+1) takes more than one electron at once (negative U), and there the charge +2 lies 0.55 eV higher. The level (+1/−1) takes more than one electron at once, but there the charge 0 lies 0.01 eV higher, so near that a negative U isn't shown.", "At a charge of −1, it has 4 Sc at 2.36 to 2.60 Å and 2 O at 2.62 to 2.88 Å, where O had 4 Sc at 2.08 to 2.16 Å and 1 O at 2.74 Å, and lies 0.5 Å off the site. At a charge of +1, it has 1 O at 1.90 Å, where O had 4 Sc at 2.08 to 2.16 Å (of which 4 Sc are now 2.39 to 3.02 Å away), and lies 0.9 Å off the site.", "The atoms then move, by 2.0 amu^½ Å in mass-weighted distance, and give 0.98 eV to phonons, so the emission peaks at 2.50 eV. Of that relaxation, 0.31 eV is the correction for the cell's size, mostly for the ions' polarisation beyond it. The motion and its forces are only those within the cell. By the forces that set off that motion, the phonons' mean energy is 64 meV, and so the Huang–Rhys factor is 15. That makes the band 0.59 eV wide at half its height in the cold, and 0.64 eV at 300 K. The two states' parabolas cross 1.6 eV up, which is the classical barrier to capture without light. Any error in HSE06's gap passes into these energies. That isn't among the levels above, since the state at a charge of 0 misses being stable by 0.01 eV where it comes nearest. In that state, with one unpaired electron and 62% of the atoms' spin on one As and one O, it has 1 O at 2.32 Å and 4 Sc at 2.37 to 2.76 Å, where O had 4 Sc at 2.08 to 2.16 Å, and lies 0.6 Å off the site. Stiff modes rule the phonons' mean energy, so the Huang–Rhys factor is a lower bound. The hole is taken from its band's edge, though by this method it first traps itself in this crystal, by 0.43 eV, which would lower the zero-phonon line by as much. In our tests of an earlier version of this method in GaN, emission peaks were 0.15 to 0.9 eV too low, or 4 to 26% of its gap.", "At a charge of +7 the correction for the cell's size is 5.3 eV. It takes the charge as a point, and hasn't been tested here at so high a charge, so what rests on that state is less sure than usual.", "With the Fermi level at the valence-band top, the formation energy is −6.92 eV at a charge of +6. By these runs that charge is never stable.", "O₂ is taken as no richer than at 1000 K and 1 bar, and all else is at 0 K. With the Fermi level less than 1.52 eV above the valence-band top its energy is below zero, so it would form until it had pushed the Fermi level back.", "The size correction reaches 5.3 eV in the first supercell, so the energy at a charge of +7, +5 and +4 is less sure. The level (+7/+5) lies inside r²SCAN's own valence band, and would leave the gap if it moved with that edge to HSE06's. By this method, the last hole at a charge of +7 is bound hardly more deeply, if at all, than one that traps itself in the perfect crystal, which gains 0.43 eV with its self-interaction avoided. So it may belong or pass to the host, and that charge may not be stable. Its structure at a charge of +7 isn't described here, and may differ by bonds that are broken or made. HSE06 often makes so wide a gap too narrow, by a few tenths of an eV or, in the widest, by over 2 eV, so levels may lie further from one edge or both than is given, and one just inside the true gap may be missed. The edges' error also passes into the formation energies of charged states, and of those with a shallow or localised carrier.", "The chemical potentials rest on energies at 0 K in r²SCAN, by our DFT code, of the elements, the host and any competing phases, each relaxed within its symmetry and searched for lower magnetic states in small cells. Those phases were picked from lists of known and predicted crystals by earlier calculations and learned potentials' estimates, so one may have been missed. Unmeasured cells that seem to be only the host with a little of the guest weren't counted."], "on HSE06": ["Our DFT code then relaxed the perfect cell and nine of the defect's structures in HSE06, on the same lattice. The perfect cell's atoms moved by up to 0.01 Å, which gained 0.01 eV, and the defect's structures were given the same moves beforehand. The valence-band top and the gap of 5.71 eV are HSE06's by our DFT code for the crystal's own cell, whose atoms were relaxed likewise, but on a k-mesh and with its symmetry kept. That widened the gap by 0.02 eV.", "At each structure's end our DFT code searched for a lower electronic state, with the net spin free. The atoms were held in that search, so it can miss a state that is lower only once they have moved. For the states that count it found none more than 0.03 eV lower.", "With r²SCAN, VASP also relaxed the states that are stable or nearly so in a larger supercell, of 160 atoms whose images lie 13.9 Å apart, and corrected them likewise. That changed their energies by +0.75 eV at +7, +0.44 eV at +6, +0.13 eV at +5, +0.10 eV at +4, +0.10 eV at +3, +0.01 eV at +2, −0.06 eV at +1, −0.07 eV at 0 and −0.06 eV at −1. HSE06 wasn't run in that cell, and its energies at those charges are given the same changes. A still larger cell might move a level by up to as much again, either way. Any other charge takes the change of the nearest one that was repeated.", "As the Fermi level rises through the gap, the defect's charge goes from +7 to +5, then +4, then +3, then +1, then −1. (+7/+5) lies 0.48 eV above the valence-band top and 5.23 eV below the conduction-band bottom. It takes more than one electron at once (negative U), and there the charge +6 lies 1.10 eV higher. (+5/+4) lies 1.86 eV above the valence-band top and 3.85 eV below the conduction-band bottom. (+4/+3) lies 2.02 eV above the valence-band top and 3.69 eV below the conduction-band bottom. (+3/+1) lies 2.71 eV above the valence-band top and 3.00 eV below the conduction-band bottom. It takes more than one electron at once (negative U), and there the charge +2 lies 0.60 eV higher. (+1/−1) lies 3.63 eV above the valence-band top and 2.08 eV below the conduction-band bottom. It takes more than one electron at once, but there the charge 0 lies 0.07 eV higher, so near that a negative U isn't shown.", "Counting from the valence-band top, the study from r²SCAN's energies, in HSE06's gap of 5.69 eV on r²SCAN's structure, has (+7/+5) at 0.38 eV; (+5/+4) at 1.58 eV; (+4/+3) at 1.94 eV; (+3/+1) at 2.59 eV; (+1/−1) at 3.49 eV.", "The defect's own relaxation in HSE06 gained 0.05 eV at +7, 0.07 eV at +6, 0.07 eV at +5, 0.04 eV at +4, 0.04 eV at +3, 0.04 eV at +2, 0.02 eV at +1, 0.02 eV at 0 and 0.02 eV at −1.", "The following capture's numbers are only for information, and aren't settled, since one of its two states isn't counted as stable. At a charge of −1 the defect can capture a hole from the valence-band top, which frees 3.56 eV. The atoms then move, by 2.0 amu^½ Å in mass-weighted distance, and give 0.97 eV to phonons, so the emission peaks at 2.59 eV. Of that relaxation, 0.33 eV is the correction for the cell's size, mostly for the ions' polarisation beyond it. The motion and its forces are only those within the cell. By the forces that set off that motion, the phonons' mean energy is 65 meV, and so the Huang–Rhys factor is 15. That makes the band 0.59 eV wide at half its height in the cold, and 0.64 eV at 300 K. The two states' parabolas cross 1.7 eV up, which is the classical barrier to capture without light. Any error in HSE06's gap passes into these energies. That isn't among the levels above, since the state at a charge of 0 misses being stable by 0.07 eV where it comes nearest.", "At a charge of +7 the correction for the cell's size is 4.2 eV. It takes the charge as a point, and hasn't been tested here at so high a charge, so what rests on that state is less sure than usual.", "The charge +4 is stable by only 0.08 eV, which is within this method's error, so it may not be stable at all. In the study in r²SCAN, the last hole at a charge of +7 is bound hardly more deeply, if at all, than one that traps itself in the perfect crystal, which gains 0.43 eV with its self-interaction avoided. So it may belong or pass to the host, and that charge may not be stable. HSE06 often makes so wide a gap too narrow, by a few tenths of an eV or, in the widest, by over 2 eV, so levels may lie further from one edge or both than is given, and one just inside the true gap may be missed."], "on DD-RSH-CAM": ["Our DFT code then relaxed the perfect cell and nine of the defect's structures in DD-RSH-CAM, on the same lattice. The perfect cell's atoms moved by up to 0.01 Å, which gained 0.05 eV, and the defect's structures were given the same moves beforehand. The valence-band top and the gap of 7.28 eV are DD-RSH-CAM's by our DFT code for the crystal's own cell, whose atoms were relaxed likewise, but on a k-mesh and with its symmetry kept. That widened the gap by 0.05 eV. DD-RSH-CAM's share of exact exchange falls from 100% at short range to 24% at long range, which is the inverse of the crystal's electronic permittivity, and is half way between at 0.3 Å.", "At each structure's end our DFT code searched for a lower electronic state, with the net spin free. The atoms were held in that search, so it can miss a state that is lower only once they have moved. For the states that count it found none more than 0.03 eV lower.", "With r²SCAN, VASP also relaxed the states that are stable or nearly so in a larger supercell, of 160 atoms whose images lie 13.9 Å apart, and corrected them likewise. That changed their energies by +0.75 eV at +7, +0.44 eV at +6, +0.13 eV at +5, +0.10 eV at +4, +0.10 eV at +3, +0.01 eV at +2, −0.06 eV at +1, −0.07 eV at 0 and −0.06 eV at −1. DD-RSH-CAM wasn't run in that cell, and its energies at those charges are given the same changes. A still larger cell might move a level by up to as much again, either way. Any other charge takes the change of the nearest one that was repeated.", "As the Fermi level rises through the gap, the defect's charge goes from +7 to +5, then +4, then +3, then +1, then −1. (+7/+5) lies 1.36 eV above the valence-band top and 5.92 eV below the conduction-band bottom. It takes more than one electron at once (negative U), and there the charge +6 lies 1.15 eV higher. (+5/+4) lies 2.76 eV above the valence-band top and 4.52 eV below the conduction-band bottom. (+4/+3) lies 2.85 eV above the valence-band top and 4.43 eV below the conduction-band bottom. (+3/+1) lies 3.55 eV above the valence-band top and 3.73 eV below the conduction-band bottom. It takes more than one electron at once (negative U), and there the charge +2 lies 0.61 eV higher. (+1/−1) lies 4.52 eV above the valence-band top and 2.76 eV below the conduction-band bottom. It takes more than one electron at once, but there the charge 0 lies 0.06 eV higher, so near that a negative U isn't shown.", "Counting from the valence-band top, the study from r²SCAN's energies, in HSE06's gap of 5.7 eV, has (+7/+5) at 0.38 eV; (+5/+4) at 1.58 eV; (+4/+3) at 1.94 eV; (+3/+1) at 2.59 eV; (+1/−1) at 3.49 eV. That puts (+7/+5) 5.32 eV, (+5/+4) 4.11 eV, (+4/+3) 3.75 eV, (+3/+1) 3.11 eV and (+1/−1) 2.20 eV below HSE06's conduction-band bottom.", "The defect's own relaxation in DD-RSH-CAM gained 0.15 eV at +7, 0.18 eV at +6, 0.16 eV at +5, 0.11 eV at +4, 0.09 eV at +3, 0.09 eV at +2, 0.06 eV at +1, 0.05 eV at 0 and 0.05 eV at −1.", "The following capture's numbers are only for information, and aren't settled, since one of its two states isn't counted as stable. At a charge of −1 the defect can capture a hole from the valence-band top, which frees 4.45 eV. The atoms then move, by 2.0 amu^½ Å in mass-weighted distance, and give 0.99 eV to phonons, so the emission peaks at 3.46 eV. Of that relaxation, 0.34 eV is the correction for the cell's size, mostly for the ions' polarisation beyond it. The motion and its forces are only those within the cell. By the forces that set off that motion, the phonons' mean energy is 66 meV, and so the Huang–Rhys factor is 15. That makes the band 0.60 eV wide at half its height in the cold, and 0.65 eV at 300 K. The two states' parabolas cross 3.0 eV up, which is the classical barrier to capture without light. Any error in DD-RSH-CAM's gap passes into these energies. This capture is at the level (0/−1), 4.45 eV above the valence-band top and 2.82 eV below the conduction-band bottom. That isn't among the levels above, since the state at a charge of 0 misses being stable by 0.06 eV where it comes nearest.", "At a charge of +7 the correction for the cell's size is 4.2 eV. It takes the charge as a point, and hasn't been tested here at so high a charge, so what rests on that state is less sure than usual.", "The charge +4 is stable by only 0.05 eV, which is within this method's error, so it may not be stable at all. In the study in r²SCAN, the last hole at a charge of +7 is bound hardly more deeply, if at all, than one that traps itself in the perfect crystal, which gains 0.43 eV with its self-interaction avoided. So it may belong or pass to the host, and that charge may not be stable. In our tests on oxides of Zn, Cd or main-group metals, DD-RSH-CAM's gap was usually wider than the measured one, in nine of them by 0.7 eV on average. So this gap may be too wide, and levels may lie nearer one edge or both than is given."]}, "run_times": ["HSE06 single point, with a search for lower states, in our DFT code (80 atoms): 18 s on one H200.", "HSE06 relaxation, with a search for lower states, in our DFT code (80 atoms): 15 s on one H200.", "HSE06 band edges of the host in our DFT code (40 atoms): 44 s on 16 vCPUs (AMD EPYC).", "HSE06 relaxation of the host's own cell in our DFT code (40 atoms): 368 s on 8 vCPUs (Intel Xeon).", "HSE06 band edges of the host in our DFT code (40 atoms): 79 s on 8 vCPUs (AMD EPYC).", "HSE06 relaxation, with a search for lower states, in our DFT code, 9 runs (80 atoms): 629 to 2,464 s each on 8 vCPUs (AMD EPYC, Intel Xeon).", "DD-RSH-CAM single point, with a search for lower states, in our DFT code, 2 runs (80 atoms): 509 to 879 s each on 8 vCPUs (AMD EPYC).", "DD-RSH-CAM relaxation, with a search for lower states, in our DFT code, 10 runs (80 atoms): 453 to 4,730 s each on 8 vCPUs (AMD EPYC, Intel Xeon).", "DD-RSH-CAM band edges of the host in our DFT code, 2 runs (40 atoms): 67 to 193 s each on 16 vCPUs (AMD EPYC, Intel Xeon).", "DD-RSH-CAM relaxation of the host's own cell in our DFT code (40 atoms): 847 s on 8 vCPUs (Intel Xeon).", "HSE06 single point, with a search for lower states, in our DFT code (80 atoms): 422 s on 8 vCPUs (AMD EPYC).", "HSE06 single point of a reference in our DFT code, 2 runs (2 atoms): 10 to 57 s each on 8 vCPUs (AMD EPYC).", "r²SCAN single point, with a search for lower states, in our DFT code, 7 runs (80 atoms): 55 to 122 s each on 8 vCPUs (AMD EPYC, Intel Xeon).", "r²SCAN single point of a reference in our DFT code, 2 runs (2 atoms): 6 to 9 s each on 8 vCPUs (AMD EPYC).", "G₀W₀ of the host in our DFT code (40 atoms): 17 s on 16 vCPUs (AMD EPYC).", "G₀W₀ of a doped supercell in our DFT code, 4 runs (80 atoms): 177 to 200 s each on 16 vCPUs (Intel Xeon)."]}